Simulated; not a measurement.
{"conductor": "TiSi2 (C54)", "space_group": "Fddd", "boundary": "(131) twin boundary", "disorientation_deg": 67, "guest": "Ta in place of Ti", "series": ["The resistance that guests add to the (131) twin boundary of TiSi2 (C54)", "The resistance that Ta adds to conductors' grain boundaries"], "method": "Landauer transmission at zero bias between two semi-infinite perfect crystals, from plane-wave PAW DFT in our DFT code, in r²SCAN, PBEsol and LAK (the meta-GGA of Lebeda, Aschebrock and Kümmel), all on one structure. The junction's potential comes from a slab of 132 atoms, with about 15 Å or more of each crystal, k-points that span 38 Å or more, a Gaussian smearing of 0.1 eV and no search for lower electronic states. Each crystal's potential comes from a bulk run of its own. The plane waves fade out smoothly around 360 eV in r²SCAN, 330 eV in PBEsol and 570 eV in LAK. The conductance per area, G, is averaged over the electrons' energies at 300 K, with the atoms at rest, and is summed over 773 inequivalent k-points in r²SCAN, which the program refined. With G₁ and G₂ the perfect crystals' ballistic conductances, the specific resistance is 1/G − (1/G₁ + 1/G₂)/2, a formula that takes the arriving electrons' directions to be randomised. 1 fΩ m² is 10⁻¹⁵ Ω m². Those sizes and methods are of the cell with 2.74 guests per nm². The clean boundary has the same cutoffs, in its own repeat.", "structure_found_by": "The clean boundary is flat, ordered and at 0 K. 1,175 trials on interatomic potentials, ranked by the learned potential PET-MAD, proposed its forms, at the crystal's own composition. r²SCAN relaxed the best in a periodic bicrystal, whose boundaries are about 14 Å apart, and this is the lowest that ended soundly, or the simplest that ties with it. It was then set between two perfect crystals at r²SCAN's lattice, which were held at the offset of that bicrystal's grains, and r²SCAN relaxed the 21 Å between them again, in a slab with about 7 Å or more of each. At 1.37 guests per nm², a learned potential proposed the guest's sites, r²SCAN relaxed 8 of them, and the lowest sound one was taken. Each denser cell starts from that site in a smaller repeat, with no new search, so it needn't be the lowest form at its coverage, and whether it would form wasn't calculated. Every cell was relaxed as a bicrystal with guests at one of its two boundaries, whose grains could part and slide, and then between perfect crystals as the clean one was. The guests are an ordered array, and not a random one. The dilute guest had no moment over 0.1 μB, so no cell has spin.", "tests": "On 15 ordered grain boundaries in 11 conductors, 25 Å of each crystal in the slab changed the resistance by at most 0.5%. Relaxing a region about 10 Å thicker around each of those boundaries changed its resistance by at most 2%. As a second code, SIESTA with TBtrans repeated 200 of our smaller ordered boundaries in PBEsol, on the same structures and by the same formula. Of those, 95 had a guest, and 183 were drawn at random. It gave no result on 2 more. Our DFT code's whole resistance differed from SIESTA's by a median 1.3%, and by at most 20%. In seven null tests, in which the guest was the host's own atom in a shaken supercell, the resistance came within 1.5% of the clean boundary's, and our margin for a real change is twice that. Without the refined run, what the guests add in the main method moved by a median 0.2% of the clean boundary's resistance, and by at most 3%, in 51 cells of 19 cases. A null test at copper's coherent twin was then 3.6% off, so without that run the margin is 7% at a boundary that reflects under a tenth.", "lab_check": "We found no usable measurement of what a known amount of an impurity adds to a boundary's resistance. On elemental metals' clean boundaries this method missed its lab check, as in earlier studies, since real polycrystals resisted up to several times as much.", "the_dilute_site": {"about": "In r²SCAN, PBEsol and RPBE, on r²SCAN's structures, scaled to each method's lattice, at a fixed length and at 0 K. A negative energy favours the boundary over the guest's lowest such site in the bulk. In 20 tests, twice the area moved such an energy by about 0.04 eV on average (3 to 6% of the mean size), and by 0.2 eV at most. The lab check above isn't of these energies.", "sort": "in place of Ti", "distance_from_the_boundary's_plane_A": 0.4, "segregation_energy_eV": {"r²SCAN": 0.07, "PBEsol": 0.07, "RPBE": 0.06}}, "by_coverage": [{"guests_per_nm2": 1.37, "guests'_spacing_along_their_rows_and_between_those_A": [8.3, 8.8], "doubts": ["Some of these results are doubtful; see the notes after them."], "results": {"r²SCAN": {"specific_resistance_fOhm_m2": 1.98, "conductance_per_fOhm_m2": 0.2791, "perfect_crystal's_ballistic_conductance_per_fOhm_m2": 0.624, "percent_of_channels_reflected": 55.3, "program's_estimate_of_the_k_sum's_error_in_the_conductance_percent": 0.7}, "PBEsol": {"specific_resistance_fOhm_m2": 1.96, "conductance_per_fOhm_m2": 0.2808, "perfect_crystal's_ballistic_conductance_per_fOhm_m2": 0.623, "percent_of_channels_reflected": 54.9, "program's_estimate_of_the_k_sum's_error_in_the_conductance_percent": 0.7}, "LAK": {"specific_resistance_fOhm_m2": 1.95, "conductance_per_fOhm_m2": 0.2825, "perfect_crystal's_ballistic_conductance_per_fOhm_m2": 0.628, "percent_of_channels_reflected": 55.0, "program's_estimate_of_the_k_sum's_error_in_the_conductance_percent": 0.7}}, "clean_boundary's_specific_resistance_fOhm_m2": {"r²SCAN": 1.94, "PBEsol": 1.92, "LAK": 1.91}, "added_resistance_fOhm_m2": {"r²SCAN": 0.04, "PBEsol": 0.04, "LAK": 0.04}, "added_as_percent_of_the_clean": {"r²SCAN": 2, "PBEsol": 2, "LAK": 2}, "agreement": "The change is within our margin of 3% in every method.", "in_r²SCAN": {"guest's_neighbours_within_1.25_times_its_shortest_bonds_A": {"Si": [2.58, 2.6, 2.62, 2.65, 2.66, 2.69, 2.7, 2.73, 2.77, 2.82], "Ti": [3.15, 3.15, 3.23]}, "widening_over_the_clean_boundary_A": 0.02, "grains'_slide_from_the_start_A": 0.02, "largest_change_in_a_distance_under_3.5_A_from_the_start_A": 0.03, "guest's_Bader_charge_e": 0.9}, "notes_on_the_results": {"doubts": ["In r²SCAN and PBEsol and LAK this cell or the clean one lacks the second, refined self-consistent run, so their difference is less sure."]}}, {"guests_per_nm2": 2.74, "guests'_spacing_along_their_rows_and_between_those_A": [4.9, 7.5], "doubts": ["Some of these results are doubtful; see the notes after them."], "results": {"r²SCAN": {"specific_resistance_fOhm_m2": 2.06, "conductance_per_fOhm_m2": 0.2732, "perfect_crystal's_ballistic_conductance_per_fOhm_m2": 0.623, "percent_of_channels_reflected": 56.2, "program's_estimate_of_the_k_sum's_error_in_the_conductance_percent": 0.7}, "PBEsol": {"specific_resistance_fOhm_m2": 2.02, "conductance_per_fOhm_m2": 0.2757, "perfect_crystal's_ballistic_conductance_per_fOhm_m2": 0.623, "percent_of_channels_reflected": 55.7, "program's_estimate_of_the_k_sum's_error_in_the_conductance_percent": 0.7}, "LAK": {"specific_resistance_fOhm_m2": 2.02, "conductance_per_fOhm_m2": 0.2765, "perfect_crystal's_ballistic_conductance_per_fOhm_m2": 0.628, "percent_of_channels_reflected": 56.0, "program's_estimate_of_the_k_sum's_error_in_the_conductance_percent": 0.6}}, "clean_boundary's_specific_resistance_fOhm_m2": {"r²SCAN": 1.94, "PBEsol": 1.92, "LAK": 1.91}, "added_resistance_fOhm_m2": {"r²SCAN": 0.11, "PBEsol": 0.1, "LAK": 0.11}, "added_as_percent_of_the_clean": {"r²SCAN": 6, "PBEsol": 5, "LAK": 6}, "agreement": "All 3 methods with a value have it raise the resistance, by 5% to 6%.", "in_r²SCAN": {"guest's_neighbours_within_1.25_times_its_shortest_bonds_A": {"Si": [2.58, 2.59, 2.61, 2.64, 2.66, 2.68, 2.7, 2.73, 2.78, 2.84], "Ti": [3.15, 3.17]}, "widening_over_the_clean_boundary_A": 0.03, "grains'_slide_from_the_start_A": 0.03, "largest_change_in_a_distance_under_3.5_A_from_the_start_A": 0.08, "guest's_Bader_charge_e": 0.9}, "notes_on_the_results": {"doubts": ["In r²SCAN and PBEsol and LAK this cell or the clean one lacks the second, refined self-consistent run, so their difference is less sure."]}}], "the_boundary": {"about": "In r²SCAN, for the clean boundary in the periodic bicrystal. A bond joins unlike atoms within 3.47 Å. An atom is disturbed if its neighbours lie, as a root mean square, over a tenth of the shortest bond from their places in either grain.", "lattice_constants_A": [4.779, 8.228, 8.521], "energy_J_m2": 0.543, "excess_volume_A3_per_A2": -0.03, "repeat's_area_A2": 36.6, "the_boundary's_plane_is": "no mirror or glide plane", "disturbed_atoms_per_nm2": 32.8, "net_bonds_missing_per_nm2": 2.7, "shortest_distances_A": {"bicrystal": {"Si–Si": 2.42, "Si–Ti": 2.49, "Ti–Ti": 3.11}, "bulk": {"Si–Si": 2.52, "Si–Ti": 2.55, "Ti–Ti": 3.19}}}, "structure_at_2.74_guests_per_nm2": {"guest's_place_among_the_atoms_between_counted_from_0": 28, "repeat_in_the_plane_A": [[4.885, 0.0, 0.0], [1.3787, 7.4844, 0.0]], "lower_crystal": {"fills_the_heights_below_A": 2.973, "vectors_A": [[-4.885, 0.0, 0.0], [-1.3787, -7.4844, 0.0], [-2.5475, -3.482, 2.2912]], "atoms_A": [["Ti", 2.495, 3.421, 12.424], ["Ti", 3.768, 4.031, 9.561], ["Si", 5.042, 3.907, 5.58], ["Si", 5.042, 5.377, 7.814], ["Si", 3.768, 2.505, 7.241], ["Si", 3.768, 5.558, 11.88]]}, "atoms_between_A": [["Si", 3.873, 4.857, 3.236], ["Ti", 5.043, 2.383, 3.263], ["Si", 2.703, 7.389, 3.295], ["Si", 1.43, 5.993, 4.956], ["Ti", 2.6, 3.513, 4.985], ["Si", 3.766, 1.038, 5.013], ["Si", 1.323, 1.374, 5.519], ["Ti", 3.87, 6.381, 5.547], ["Si", 5.044, 3.905, 5.576], ["Si", 3.766, 2.506, 7.229], ["Ti", 0.055, 0.03, 7.28], ["Si", 2.597, 5.04, 7.301], ["Si", 5.037, 5.382, 7.813], ["Ti", 1.32, 2.903, 7.848], ["Si", 2.498, 0.421, 7.866], ["Si", 2.607, 6.512, 9.532], ["Ti", 3.763, 4.029, 9.543], ["Si", 4.917, 1.542, 9.562], ["Si", 2.469, 1.901, 10.076], ["Si", 1.324, 4.419, 10.141], ["Ti", 5.044, 6.893, 10.175], ["Si", 4.941, 3.09, 11.827], ["Ti", 1.274, 0.576, 11.91], ["Si", 3.75, 5.596, 11.967], ["Si", 3.727, 1.043, 12.229], ["Si", 1.346, 5.807, 12.295], ["Ti", 2.478, 3.423, 12.407], ["Si", 1.039, 2.068, 14.15], ["Ta", 4.866, 4.513, 14.154], ["Si", 3.633, 6.918, 14.197], ["Si", 6.055, 6.734, 14.686], ["Ti", 3.513, 1.6, 14.743], ["Si", 2.433, 4.027, 14.914], ["Ti", 1.125, 0.49, 16.41], ["Si", 3.671, 5.524, 16.45], ["Si", 4.821, 2.946, 16.522], ["Si", 2.376, 2.632, 17.008], ["Ti", 1.227, 5.089, 17.005], ["Si", 3.572, 0.098, 17.068], ["Si", 4.835, 1.475, 18.752], ["Ti", 3.667, 3.952, 18.759], ["Si", 2.483, 6.43, 18.79], ["Si", 4.93, 6.095, 19.291], ["Ti", 2.393, 1.083, 19.314], ["Si", 1.223, 3.567, 19.355], ["Si", 2.492, 4.963, 21.006], ["Ti", 6.206, 7.437, 21.039], ["Si", 3.658, 2.429, 21.073], ["Si", 1.215, 2.089, 21.582], ["Ti", 4.932, 4.567, 21.606], ["Si", 3.765, 7.044, 21.644], ["Si", 3.658, 0.957, 23.3], ["Ti", 2.492, 3.437, 23.33], ["Si", 1.322, 5.911, 23.353]], "upper_crystal": {"fills_the_heights_above_A": 23.617, "vectors_A": [[4.885, 0.0, 0.0], [1.3787, 7.4844, 0.0], [2.5475, 3.482, 2.2912]], "atoms_A": [["Ti", 3.765, 4.045, 26.195], ["Ti", 2.491, 3.435, 23.331], ["Si", 1.217, 3.559, 19.35], ["Si", 1.217, 2.089, 21.584], ["Si", 2.491, 4.961, 21.011], ["Si", 2.491, 1.908, 25.651]]}}, "notes_on_the_results": {"doubts": ["In r²SCAN the guest hardly binds to this boundary, if at all, so it wouldn't gather there. Its site lies 0.4 Å from the plane."]}, "run_times": ["r²SCAN relaxation between two leads, in our DFT code (90 atoms): 16 s on one H200.", "r²SCAN relaxation of a bicrystal and its third vector, in our DFT code, 2 runs (144 atoms): 106 to 300 s each on 32 vCPUs (AMD EPYC, Intel Xeon).", "r²SCAN relaxation between two leads, in our DFT code, 2 runs (90 to 180 atoms): 88 to 202 s each on 32 vCPUs (AMD EPYC).", "r²SCAN transmission in our DFT code, 3 runs (132 to 264 atoms): 889 to 2,768 s each on 32 vCPUs (AMD EPYC, Intel Xeon).", "PBEsol transmission in our DFT code, 3 runs (132 to 264 atoms): 740 to 2,033 s each on 32 vCPUs (AMD EPYC, Intel Xeon).", "LAK transmission in our DFT code, 3 runs (132 to 264 atoms): 2,214 to 4,529 s each on 32 vCPUs (AMD EPYC, Intel Xeon).", "r²SCAN relaxation of a bicrystal and its third vector, in our DFT code, 2 runs (72 atoms): 69 to 118 s each on 16 vCPUs (AMD EPYC, Intel Xeon Platinum 8375C)."]}